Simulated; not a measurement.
{"material": "amorphous Ta₀.₈Si₀.₂O₂.₄ on Ga₂AsSb", "family": "amorphous insulators on silicon, germanium and other cubic channels", "design": {"channel": "Ga2AsSb", "host": "Ta", "guest": "Si", "share": 0.2, "nitrogen": 0}, "what": "one periodic stack of amorphous Ta₀.₈Si₀.₂O₂.₄ and Ga₂AsSb(001), with two interfaces", "formula": "Ga48Ta32As20O108Sb20Si8", "method": "A stack is periodic, with two abrupt interfaces on Ga₂AsSb(001), and has no native oxide, interlayer, hydrogen or fixed charge. Both of the channel's faces end in Ga. The insulator has just enough extra anions to take the electrons of the faces' cut bonds. The channel is an unstrained, ordered cell of eight atoms, and not a random alloy. The insulator was melted and quenched between the faces by the learned potential PET-MAD, with every mass set to 25 u, under restraints that keep the channel whole, its back bonds free of anions, the anions apart and the film unpolarised. Then r²SCAN relaxed it for up to about eight steps at one k-point, with the channel's inner planes held, and lined up the two sides by the potentials at their atoms. The insulator's edges are medians over 6 cells of the glass alone, which PET-MAD quenched and r²SCAN relaxed. They are from PBE0 with 1/ε∞ of exact exchange, in one snapshot of PET-MAD's zero-point and 300 K vibrations. The channel's edges are HSE06's at r²SCAN's lattice, with the valence edge raised as spin–orbit coupling raises r²SCAN's. The code is our DFT code, but for the channel's lattice and spin–orbit shift and the glass's ε∞, which are VASP's.", "check_against_measurements": {"summary": "This method failed its check, against internal photoemission from one group on 12 channels and photoemission from seven groups on silicon. Between channels, a change in the insulator's conduction edge over the channel's valence edge was 0.68 eV off (root mean square), where 0.5 was allowed and predicting no change gives 0.70. A change of insulator was 0.69 eV off for electrons, against 0.64, and 0.87 for holes, against 0.92. Without silica, both were about twice as far off as predicting no change. Against internal photoemission, the conduction edges of insulators other than silica lay 0.5 eV too low on silicon, on average, and 0.5 eV too high on germanium. Barriers for holes were 0.7 eV too high on average, and Al₂O₃'s and HfO₂'s on silicon 0.9 to 2.3 eV too high. Nine of the alloy channels weren't compared, SiGe among them. The channel's gap, which the barrier for electrons subtracts, is unchecked, as are the density, the permittivity and the bonds.", "properties": {}}, "caveats": ["The potential feels no long-range field, and it sets where the ions near the interface end up, and so the interface's dipole. Melting eight pairs again in r²SCAN moved their mean barriers by up to 0.7 eV, and the standard errors leave that out.", "A stack has a gap if r²SCAN gives it over 0.3 eV at its one k-point. The others are averaged in, and the mean is unsound if they are the majority.", "By our own rule, a cell is partly crystallised if its cations' strongest Bragg peak is over half a perfect crystal's. Glassy ones have 0.15 to 0.4 of it, and some lie between.", "The hybrid's gaps of these glasses can miss those of real films by about 2 eV either way. Silica's is 9.9 eV against a measured 8.9 (Afanas'ev and Stesmans, 2000)."], "this_stack": {"electron_barrier_ev": 1.445, "hole_barrier_ev": 4.205, "r2scan_gap_at_one_k_point_ev": 1.175}, "mean_of_all_stacks": {"electron_barrier_ev": 1.626, "hole_barrier_ev": 4.023, "percent_with_a_gap": 100.0}, "partly_crystallised": false, "strongest_bragg_peak_of_the_cations": 0.188, "mean_atom_of_the_channel_faces": {"bonds_to_insulator_anions": 2.0, "bonds_to_insulator_cations": 0.25, "bonds_along_the_face": 0.0, "share_with_under_four_bonds": 0.062}, "largest_force_left_ev_angstrom": 0.256, "quench_ps": 13.8, "structure_from_learned_potential": {"lattice_angstrom": [[11.814, 0.0, 0.0], [0.0, 11.814, 0.0], [0.0, 0.0, 32.786]], "sites_fractional": [["Ga", 0.029, 0.0186, 0.461], ["Ga", 0.2393, 0.243, 0.4453], ["Ga", 0.0433, 0.5258, 0.4529], ["Ga", 0.223, 0.7613, 0.4511], ["Ga", 0.5206, 0.9546, 0.4542], ["Ga", 0.7217, 0.2512, 0.453], ["Ga", 0.5267, 0.553, 0.4492], ["Ga", 0.7422, 0.7531, 0.431], ["As", 0.1252, 0.3767, 0.4057], ["Sb", 0.3867, 0.1086, 0.411], ["As", 0.1173, 0.8901, 0.4066], ["Sb", 0.369, 0.6432, 0.4052], ["As", 0.6163, 0.3857, 0.4096], ["Sb", 0.8763, 0.1293, 0.413], ["As", 0.6211, 0.8797, 0.3948], ["Sb", 0.8869, 0.6116, 0.4039], ["Ga", 0.0061, 0.2506, 0.3621], ["Ga", 0.2429, 0.0034, 0.3618], ["Ga", 0.0098, 0.7518, 0.3615], ["Ga", 0.2446, 0.5042, 0.3615], ["Ga", 0.5055, 0.2469, 0.3631], ["Ga", 0.748, 0.0097, 0.3599], ["Ga", 0.5058, 0.7469, 0.357], ["Ga", 0.7409, 0.4977, 0.361], ["As", 0.125, 0.125, 0.3153], ["Sb", 0.375, 0.375, 0.3153], ["As", 0.125, 0.625, 0.3153], ["Sb", 0.375, 0.875, 0.3153], ["As", 0.625, 0.125, 0.3153], ["Sb", 0.875, 0.375, 0.3153], ["As", 0.625, 0.625, 0.3153], ["Sb", 0.875, 0.875, 0.3153], ["Ga", 0.0087, 0.0, 0.2702], ["Ga", 0.2413, 0.25, 0.2702], ["Ga", 0.0087, 0.5, 0.2702], ["Ga", 0.2413, 0.75, 0.2702], ["Ga", 0.5087, 0.0, 0.2702], ["Ga", 0.7413, 0.25, 0.2702], ["Ga", 0.5087, 0.5, 0.2702], ["Ga", 0.7413, 0.75, 0.2702], ["As", 0.125, 0.375, 0.2252], ["Sb", 0.375, 0.125, 0.2252], ["As", 0.125, 0.875, 0.2252], ["Sb", 0.375, 0.625, 0.2252], ["As", 0.625, 0.375, 0.2252], ["Sb", 0.875, 0.125, 0.2252], ["As", 0.625, 0.875, 0.2252], ["Sb", 0.875, 0.625, 0.2252], ["Ga", 0.0087, 0.25, 0.1802], ["Ga", 0.2413, 0.0, 0.1802], ["Ga", 0.0087, 0.75, 0.1802], ["Ga", 0.2413, 0.5, 0.1802], ["Ga", 0.5087, 0.25, 0.1802], ["Ga", 0.7413, 0.0, 0.1802], ["Ga", 0.5087, 0.75, 0.1802], ["Ga", 0.7413, 0.5, 0.1802], ["As", 0.125, 0.125, 0.1351], ["Sb", 0.375, 0.375, 0.1351], ["As", 0.125, 0.625, 0.1351], ["Sb", 0.375, 0.875, 0.1351], ["As", 0.625, 0.125, 0.1351], ["Sb", 0.875, 0.375, 0.1351], ["As", 0.625, 0.625, 0.1351], ["Sb", 0.875, 0.875, 0.1351], ["Ga", 0.0058, 0.004, 0.0917], ["Ga", 0.249, 0.2411, 0.0896], ["Ga", 0.0108, 0.4991, 0.0898], ["Ga", 0.2403, 0.752, 0.09], ["Ga", 0.5131, 0.0001, 0.0852], ["Ga", 0.7369, 0.2511, 0.0878], ["Ga", 0.503, 0.5101, 0.0917], ["Ga", 0.7364, 0.7538, 0.0889], ["As", 0.1226, 0.3606, 0.0488], ["Sb", 0.3878, 0.1374, 0.0376], ["As", 0.1331, 0.8929, 0.0487], ["Sb", 0.378, 0.6359, 0.0435], ["As", 0.6216, 0.3964, 0.0477], ["Sb", 0.8666, 0.1105, 0.0436], ["As", 0.6383, 0.8809, 0.04], ["Sb", 0.8755, 0.6289, 0.0461], ["Ga", 0.0214, 0.2194, 0.0025], ["Ga", 0.2239, 0.0308, 0.9981], ["Ga", 0.9919, 0.7887, 0.0113], ["Ga", 0.2633, 0.4692, 0.0119], ["Ga", 0.4969, 0.3087, 0.9961], ["Ga", 0.7963, 0.9794, 0.9784], ["Ga", 0.5379, 0.741, 0.9973], ["Ga", 0.7211, 0.5337, 0.9996], ["O", 0.3186, 0.812, 0.8756], ["O", 0.865, 0.6875, 0.6937], ["Ta", 0.634, 0.0519, 0.906], ["O", 0.6149, 0.2874, 0.9606], ["Ta", 0.5912, 0.5517, 0.8316], ["O", 0.6387, 0.5955, 0.6785], ["O", 0.3521, 0.9305, 0.57], ["O", 0.9241, 0.8841, 0.9699], ["O", 0.0775, 0.1962, 0.5458], ["O", 0.9562, 0.9803, 0.5082], ["O", 0.5588, 0.1882, 0.8852], ["O", 0.8413, 0.9034, 0.5787], ["Ta", 0.7298, 0.7532, 0.6714], ["O", 0.0372, 0.2961, 0.6291], ["O", 0.9339, 0.4866, 0.6689], ["O", 0.6154, 0.85, 0.6387], ["O", 0.882, 0.0673, 0.7992], ["O", 0.7154, 0.0925, 0.6408], ["Ta", 0.2225, 0.8163, 0.5576], ["O", 0.5753, 0.1352, 0.7756], ["Ta", 0.0003, 0.7904, 0.9227], ["O", 0.2305, 0.9757, 0.7117], ["O", 0.4415, 0.7168, 0.6551], ["O", 0.1465, 0.6694, 0.5518], ["O", 0.5072, 0.0271, 0.9424], ["O", 0.1833, 0.9416, 0.8223], ["Ta", 0.4486, 0.2558, 0.6839], ["Ta", 0.3407, 0.9479, 0.8261], ["O", 0.1856, 0.7568, 0.7467], ["O", 0.7712, 0.2477, 0.7995], ["Ta", 0.8504, 0.1971, 0.8478], ["Ta", 0.7046, 0.9661, 0.6069], ["O", 0.7643, 0.1321, 0.7176], ["O", 0.618, 0.6586, 0.8758], ["O", 0.9151, 0.7231, 0.5229], ["O", 0.7297, 0.9456, 0.772], ["O", 0.9725, 0.9029, 0.8434], ["Si", 0.9311, 0.5723, 0.7059], ["O", 0.3093, 0.7456, 0.5984], ["Ta", 0.0016, 0.6099, 0.5508], ["O", 0.4737, 0.7892, 0.9486], ["O", 0.1553, 0.1096, 0.4781], ["O", 0.8552, 0.516, 0.7437], ["Ta", 0.734, 0.1088, 0.7724], ["Ta", 0.77, 0.3009, 0.945], ["O", 0.405, 0.1091, 0.7039], ["O", 0.0907, 0.9316, 0.9133], ["Ta", 0.5634, 0.7181, 0.5142], ["O", 0.1006, 0.8943, 0.5807], ["O", 0.6888, 0.2406, 0.5067], ["Ta", 0.1608, 0.6117, 0.7732], ["Si", 0.629, 0.1257, 0.5239], ["O", 0.7974, 0.2971, 0.8877], ["O", 0.2931, 0.5914, 0.8953], ["O", 0.2522, 0.2872, 0.4989], ["O", 0.2799, 0.5185, 0.7587], ["Ta", 0.8827, 0.5766, 0.7948], ["Ta", 0.4073, 0.9119, 0.9233], ["O", 0.3746, 0.3987, 0.9741], ["O", 0.4482, 0.6428, 0.7281], ["O", 0.8274, 0.8584, 0.4589], ["Ta", 0.4868, 0.5731, 0.6734], ["O", 0.4294, 0.8427, 0.7973], ["O", 0.6369, 0.6415, 0.9762], ["O", 0.2417, 0.3538, 0.8099], ["O", 0.4717, 0.5921, 0.5], ["O", 0.1476, 0.6324, 0.4571], ["O", 0.1077, 0.72, 0.8861], ["Ta", 0.0789, 0.0072, 0.865], ["O", 0.9906, 0.2943, 0.8304], ["O", 0.5072, 0.1528, 0.548], ["Ta", 0.8653, 0.8957, 0.7994], ["O", 0.3971, 0.3515, 0.8955], ["O", 0.5781, 0.9064, 0.8802], ["Ta", 0.1096, 0.8759, 0.7219], ["Si", 0.4508, 0.1848, 0.7841], ["Ta", 0.4088, 0.0849, 0.5859], ["Si", 0.3647, 0.9799, 0.6953], ["O", 0.9584, 0.4926, 0.5868], ["O", 0.9789, 0.0442, 0.6207], ["O", 0.9709, 0.7216, 0.6016], ["Si", 0.7302, 0.1916, 0.6748], ["O", 0.5076, 0.5303, 0.6162], ["O", 0.2887, 0.945, 0.9566], ["O", 0.3718, 0.9618, 0.646], ["O", 0.5911, 0.4093, 0.8623], ["O", 0.2793, 0.1291, 0.5552], ["O", 0.5452, 0.4589, 0.7776], ["O", 0.6673, 0.5907, 0.5413], ["Si", 0.5048, 0.3051, 0.8705], ["O", 0.4516, 0.2793, 0.8223], ["O", 0.6915, 0.8264, 0.5241], ["O", 0.1259, 0.1326, 0.9776], ["O", 0.9112, 0.2683, 0.9666], ["O", 0.7448, 0.1107, 0.944], ["O", 0.7072, 0.0585, 0.5571], ["O", 0.4145, 0.2792, 0.7488], ["Si", 0.1936, 0.1799, 0.5205], ["Ta", 0.7001, 0.793, 0.8895], ["O", 0.4196, 0.5269, 0.8322], ["Ta", 0.3949, 0.4303, 0.7889], ["O", 0.7404, 0.6834, 0.6176], ["O", 0.6033, 0.2468, 0.682], ["O", 0.76, 0.5328, 0.8255], ["Ta", 0.1409, 0.2941, 0.8467], ["O", 0.2232, 0.6693, 0.8221], ["O", 0.6467, 0.7886, 0.7198], ["Ta", 0.2861, 0.4509, 0.9228], ["O", 0.0539, 0.8474, 0.6707], ["O", 0.4832, 0.8343, 0.4866], ["O", 0.4372, 0.8875, 0.7194], ["O", 0.6076, 0.0538, 0.4827], ["O", 0.5231, 0.7418, 0.5721], ["Ta", 0.4471, 0.8291, 0.6121], ["O", 0.7412, 0.441, 0.6086], ["O", 0.884, 0.7291, 0.786], ["O", 0.7769, 0.4531, 0.9562], ["O", 0.1904, 0.5017, 0.963], ["O", 0.5381, 0.9801, 0.5944], ["O", 0.7362, 0.0831, 0.8583], ["O", 0.4129, 0.2002, 0.6302], ["O", 0.2394, 0.8307, 0.5013], ["O", 0.9869, 0.9088, 0.7543], ["O", 0.8625, 0.2559, 0.5848], ["O", 0.1772, 0.1441, 0.8554], ["O", 0.053, 0.7101, 0.9657], ["O", 0.3817, 0.0147, 0.874], ["O", 0.1645, 0.3756, 0.895], ["Ta", 0.5133, 0.7682, 0.7525], ["O", 0.0536, 0.594, 0.727], ["O", 0.8201, 0.882, 0.6523], ["O", 0.5864, 0.6781, 0.7936], ["Si", 0.2375, 0.6997, 0.8711], ["Ta", 0.8453, 0.8623, 0.5152], ["O", 0.6421, 0.6653, 0.4614], ["Ta", 0.8903, 0.3902, 0.6249], ["O", 0.9651, 0.1118, 0.8769], ["Ta", 0.9948, 0.1823, 0.5943], ["O", 0.3672, 0.0805, 0.793], ["O", 0.8554, 0.7415, 0.9052], ["O", 0.762, 0.8363, 0.8405], ["O", 0.818, 0.287, 0.6646], ["Ta", 0.6541, 0.5665, 0.5955], ["O", 0.4238, 0.4166, 0.6827], ["O", 0.7188, 0.9077, 0.9332], ["Ta", 0.9709, 0.8688, 0.6178], ["O", 0.0367, 0.5448, 0.8062], ["O", 0.9997, 0.5114, 0.5063]]}, "structure_after_r2scan": {"lattice_angstrom": [[11.814, 0.0, 0.0], [0.0, 11.814, 0.0], [0.0, 0.0, 32.786]], "sites_fractional": [["Ga", 0.0234, 0.0052, 0.4612], ["Ga", 0.2393, 0.2382, 0.4448], ["Ga", 0.0418, 0.5127, 0.4527], ["Ga", 0.2208, 0.7484, 0.4506], ["Ga", 0.5205, 0.9443, 0.4538], ["Ga", 0.7228, 0.245, 0.4546], ["Ga", 0.5264, 0.5421, 0.4493], ["Ga", 0.7409, 0.7421, 0.4305], ["As", 0.1266, 0.3707, 0.405], ["Sb", 0.3861, 0.1026, 0.4122], ["As", 0.1161, 0.8818, 0.4071], ["Sb", 0.3701, 0.6361, 0.4059], ["As", 0.6177, 0.3791, 0.4106], ["Sb", 0.8759, 0.1241, 0.4146], ["As", 0.622, 0.8722, 0.3948], ["Sb", 0.8871, 0.6044, 0.404], ["Ga", 0.0031, 0.2461, 0.362], ["Ga", 0.2404, 0.9998, 0.3622], ["Ga", 0.0076, 0.7479, 0.3614], ["Ga", 0.2434, 0.5024, 0.3609], ["Ga", 0.5038, 0.2426, 0.3632], ["Ga", 0.7468, 0.0078, 0.3604], ["Ga", 0.5024, 0.7437, 0.3567], ["Ga", 0.7396, 0.4947, 0.3607], ["As", 0.125, 0.125, 0.3153], ["Sb", 0.375, 0.375, 0.3153], ["As", 0.125, 0.625, 0.3153], ["Sb", 0.375, 0.875, 0.3153], ["As", 0.625, 0.125, 0.3153], ["Sb", 0.875, 0.375, 0.3153], ["As", 0.625, 0.625, 0.3153], ["Sb", 0.875, 0.875, 0.3153], ["Ga", 0.0087, 0.0, 0.2702], ["Ga", 0.2413, 0.25, 0.2702], ["Ga", 0.0087, 0.5, 0.2702], ["Ga", 0.2413, 0.75, 0.2702], ["Ga", 0.5087, 0.0, 0.2702], ["Ga", 0.7413, 0.25, 0.2702], ["Ga", 0.5087, 0.5, 0.2702], ["Ga", 0.7413, 0.75, 0.2702], ["As", 0.125, 0.375, 0.2252], ["Sb", 0.375, 0.125, 0.2252], ["As", 0.125, 0.875, 0.2252], ["Sb", 0.375, 0.625, 0.2252], ["As", 0.625, 0.375, 0.2252], ["Sb", 0.875, 0.125, 0.2252], ["As", 0.625, 0.875, 0.2252], ["Sb", 0.875, 0.625, 0.2252], ["Ga", 0.0087, 0.25, 0.1802], ["Ga", 0.2413, 0.0, 0.1802], ["Ga", 0.0087, 0.75, 0.1802], ["Ga", 0.2413, 0.5, 0.1802], ["Ga", 0.5087, 0.25, 0.1802], ["Ga", 0.7413, 0.0, 0.1802], ["Ga", 0.5087, 0.75, 0.1802], ["Ga", 0.7413, 0.5, 0.1802], ["As", 0.125, 0.125, 0.1351], ["Sb", 0.375, 0.375, 0.1351], ["As", 0.125, 0.625, 0.1351], ["Sb", 0.375, 0.875, 0.1351], ["As", 0.625, 0.125, 0.1351], ["Sb", 0.875, 0.375, 0.1351], ["As", 0.625, 0.625, 0.1351], ["Sb", 0.875, 0.875, 0.1351], ["Ga", 0.007, 0.0029, 0.0924], ["Ga", 0.2493, 0.2398, 0.0901], ["Ga", 0.0105, 0.4973, 0.0898], ["Ga", 0.244, 0.7501, 0.0895], ["Ga", 0.5129, 0.9995, 0.0854], ["Ga", 0.7369, 0.2535, 0.0868], ["Ga", 0.5042, 0.5091, 0.0911], ["Ga", 0.7379, 0.7499, 0.0891], ["As", 0.1205, 0.3577, 0.0492], ["Sb", 0.3859, 0.1344, 0.0375], ["As", 0.1368, 0.8944, 0.0491], ["Sb", 0.3787, 0.6294, 0.0412], ["As", 0.6267, 0.4056, 0.0441], ["Sb", 0.8656, 0.1068, 0.0444], ["As", 0.64, 0.8767, 0.0393], ["Sb", 0.8727, 0.6252, 0.0438], ["Ga", 0.0158, 0.2195, 0.0037], ["Ga", 0.2198, 0.032, 0.9971], ["Ga", 0.9958, 0.7867, 0.0142], ["Ga", 0.2614, 0.4618, 0.0108], ["Ga", 0.4963, 0.3039, 0.9982], ["Ga", 0.7959, 0.9675, 0.9828], ["Ga", 0.5382, 0.7384, 0.996], ["Ga", 0.7295, 0.5447, 0.9889], ["O", 0.3086, 0.7879, 0.8759], ["O", 0.8578, 0.6562, 0.6943], ["Ta", 0.6357, 0.0243, 0.909], ["O", 0.6127, 0.2722, 0.9626], ["Ta", 0.5845, 0.5214, 0.8342], ["O", 0.6333, 0.5653, 0.6793], ["O", 0.344, 0.911, 0.5728], ["O", 0.9265, 0.8744, 0.9716], ["O", 0.0759, 0.1802, 0.5463], ["O", 0.9568, 0.9626, 0.51], ["O", 0.5548, 0.1596, 0.8882], ["O", 0.8394, 0.8801, 0.5798], ["Ta", 0.7255, 0.7253, 0.6713], ["O", 0.0279, 0.2663, 0.6295], ["O", 0.9238, 0.4549, 0.6692], ["O", 0.6118, 0.825, 0.6386], ["O", 0.8707, 0.0271, 0.8032], ["O", 0.7148, 0.0615, 0.6414], ["Ta", 0.2187, 0.7902, 0.5578], ["O", 0.5719, 0.1029, 0.7766], ["Ta", 0.9985, 0.7703, 0.9267], ["O", 0.221, 0.9425, 0.7171], ["O", 0.4404, 0.6883, 0.6552], ["O", 0.1415, 0.644, 0.5531], ["O", 0.504, 0.005, 0.9453], ["O", 0.1778, 0.9144, 0.8225], ["Ta", 0.4426, 0.2216, 0.6842], ["Ta", 0.336, 0.9138, 0.8265], ["O", 0.1717, 0.7214, 0.7486], ["O", 0.7684, 0.2106, 0.7989], ["Ta", 0.847, 0.1645, 0.8478], ["Ta", 0.6998, 0.9398, 0.606], ["O", 0.7636, 0.0946, 0.7182], ["O", 0.6113, 0.6244, 0.8779], ["O", 0.9138, 0.7003, 0.5231], ["O", 0.7158, 0.908, 0.7782], ["O", 0.9687, 0.8662, 0.848], ["Si", 0.9202, 0.5389, 0.7069], ["O", 0.3124, 0.7168, 0.5961], ["Ta", 0.997, 0.5843, 0.5507], ["O", 0.4514, 0.7675, 0.951], ["O", 0.1503, 0.0965, 0.477], ["O", 0.841, 0.4847, 0.744], ["Ta", 0.7294, 0.0703, 0.7731], ["Ta", 0.7618, 0.2909, 0.9435], ["O", 0.3916, 0.0779, 0.704], ["O", 0.0917, 0.9087, 0.9155], ["Ta", 0.5611, 0.7073, 0.5144], ["O", 0.098, 0.8651, 0.583], ["O", 0.6896, 0.2264, 0.5082], ["Ta", 0.1506, 0.578, 0.7751], ["Si", 0.6326, 0.1081, 0.5232], ["O", 0.7965, 0.2677, 0.887], ["O", 0.2913, 0.5685, 0.8968], ["O", 0.2431, 0.2775, 0.4989], ["O", 0.2724, 0.4882, 0.7602], ["Ta", 0.8712, 0.5405, 0.7957], ["Ta", 0.4017, 0.8974, 0.9246], ["O", 0.3748, 0.391, 0.9739], ["O", 0.4446, 0.6126, 0.7285], ["O", 0.8293, 0.8421, 0.4599], ["Ta", 0.4829, 0.543, 0.6726], ["O", 0.4227, 0.8057, 0.7994], ["O", 0.6558, 0.6689, 0.9618], ["O", 0.2382, 0.318, 0.8092], ["O", 0.4688, 0.5825, 0.5], ["O", 0.1355, 0.6275, 0.4602], ["O", 0.1024, 0.6937, 0.8899], ["Ta", 0.0749, 0.976, 0.8661], ["O", 0.9866, 0.2582, 0.8304], ["O", 0.5077, 0.1317, 0.5457], ["Ta", 0.8456, 0.8527, 0.809], ["O", 0.3864, 0.316, 0.8969], ["O", 0.5778, 0.8686, 0.8891], ["Ta", 0.0958, 0.8447, 0.7255], ["Si", 0.4472, 0.1528, 0.7851], ["Ta", 0.4066, 0.0654, 0.5821], ["Si", 0.3529, 0.946, 0.6994], ["O", 0.9528, 0.4652, 0.5871], ["O", 0.9775, 0.0177, 0.6211], ["O", 0.9649, 0.6956, 0.6025], ["Si", 0.7267, 0.1585, 0.6763], ["O", 0.5035, 0.5033, 0.6155], ["O", 0.2829, 0.9438, 0.9558], ["O", 0.3608, 0.9153, 0.6514], ["O", 0.5813, 0.3791, 0.8653], ["O", 0.2783, 0.1107, 0.5514], ["O", 0.5404, 0.4262, 0.7794], ["O", 0.6649, 0.5707, 0.5403], ["Si", 0.4963, 0.2728, 0.8723], ["O", 0.4478, 0.2464, 0.8236], ["O", 0.6931, 0.8105, 0.5256], ["O", 0.1208, 0.1348, 0.9776], ["O", 0.8971, 0.2711, 0.97], ["O", 0.7418, 0.0937, 0.9457], ["O", 0.704, 0.0374, 0.5575], ["O", 0.4115, 0.2467, 0.7497], ["Si", 0.1884, 0.1656, 0.5188], ["Ta", 0.6898, 0.7513, 0.9057], ["O", 0.4121, 0.4935, 0.8332], ["Ta", 0.3896, 0.3985, 0.7891], ["O", 0.7348, 0.6533, 0.6183], ["O", 0.5967, 0.2063, 0.6842], ["O", 0.7513, 0.4943, 0.827], ["Ta", 0.1374, 0.2635, 0.847], ["O", 0.2116, 0.6363, 0.8245], ["O", 0.6418, 0.758, 0.72], ["Ta", 0.2803, 0.4261, 0.9224], ["O", 0.0426, 0.8207, 0.6731], ["O", 0.4836, 0.8272, 0.4887], ["O", 0.4323, 0.8606, 0.7243], ["O", 0.6159, 0.0382, 0.4815], ["O", 0.5238, 0.7242, 0.5724], ["Ta", 0.441, 0.8062, 0.6138], ["O", 0.7349, 0.4128, 0.6063], ["O", 0.8688, 0.6947, 0.7895], ["O", 0.7603, 0.448, 0.9473], ["O", 0.1807, 0.4722, 0.9621], ["O", 0.5313, 0.9596, 0.5958], ["O", 0.7292, 0.0529, 0.8607], ["O", 0.4083, 0.1676, 0.6296], ["O", 0.2356, 0.8124, 0.5025], ["O", 0.9782, 0.8736, 0.7593], ["O", 0.8559, 0.2273, 0.5846], ["O", 0.1726, 0.1149, 0.8586], ["O", 0.0583, 0.6992, 0.9703], ["O", 0.3892, 0.9854, 0.8724], ["O", 0.1585, 0.3522, 0.8936], ["Ta", 0.5102, 0.7361, 0.7535], ["O", 0.0416, 0.5569, 0.7292], ["O", 0.8152, 0.8532, 0.6529], ["O", 0.5808, 0.6458, 0.7952], ["Si", 0.2298, 0.6739, 0.8726], ["Ta", 0.8476, 0.8423, 0.5156], ["O", 0.6399, 0.656, 0.4614], ["Ta", 0.8826, 0.3611, 0.6241], ["O", 0.9582, 0.0782, 0.8779], ["Ta", 0.9895, 0.1541, 0.5933], ["O", 0.3641, 0.0476, 0.7934], ["O", 0.8512, 0.7128, 0.9143], ["O", 0.7571, 0.7995, 0.8511], ["O", 0.8077, 0.259, 0.6649], ["Ta", 0.6488, 0.5401, 0.5936], ["O", 0.424, 0.3826, 0.6826], ["O", 0.7199, 0.89, 0.9388], ["Ta", 0.9677, 0.8419, 0.6196], ["O", 0.0255, 0.5107, 0.8078], ["O", 0.999, 0.4879, 0.5062]]}, "definitions": "The barrier for holes is the channel's valence edge less the insulator's, and that for electrons is the insulator's conduction edge less the channel's. By our own rule, the glass's valence edge passes over one filled level for every 20 anions, which in oxides usually puts it 0.2 to 0.7 eV under the highest, and with nitrogen can put it further. Its conduction edge passes over up to as many empty levels that are spread over fewer than ten atoms.", "run_times": ["r²SCAN and HSE06 on the channel's crystal in our DFT code (8 atoms): 91 s on 16 vCPUs (AMD EPYC).", "melt, quench and vibrations of the glass with PET-MAD, 6 runs (102 atoms): 1,055 to 2,287 s each on 4 vCPUs (AMD EPYC, Intel Xeon).", "r²SCAN relaxation of the glass in our DFT code, 6 runs (102 atoms): 179 to 364 s each on 16 vCPUs (AMD EPYC, Intel Xeon).", "levels of the glass in our DFT code, once with HSE06 and twice with dielectric-dependent PBE0, 6 runs (102 atoms): 189 to 661 s each on 16 vCPUs (AMD EPYC, Intel Xeon).", "melt and quench of the insulator on the channel with PET-MAD, 10 runs (236 atoms): 556 to 1,255 s each on 16 vCPUs (AMD EPYC, Intel Xeon).", "r²SCAN relaxation of the stack in our DFT code, 10 runs (236 atoms): 206 to 521 s each on 16 vCPUs (AMD EPYC, Intel Xeon)."]}